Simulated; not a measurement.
{"formula": "CaLa2Y2", "space_group": "P4/mbm", "property": "Bader charges", "method": {"name": "r²SCAN, with Bader's analysis of the density", "program": "our DFT code", "known_error": "In our tests on over 100 crystals, our DFT code's and VASP's mean charges of an element differed by 0.01 e in the median, and by about 0.3 e at most, in perchlorates, where our DFT code's match a calculation with all the electrons."}, "notes": ["A Bader charge is not an oxidation state: in a salt it's usually smaller, and in an alloy it also counts how the atoms share the space.", "Our own script averages the atoms' charges, and gives any maximum of the density on a bond between two like atoms of a non-metal or metalloid to those atoms.", "Electrons between the atoms, as in an electride, count as an atom's unless the density has a maximum there."], "values": {"mean_charges_e": {"Ca": 1.2, "La": -0.22, "Y": -0.37}, "mean_basin_volumes_Å3": {"Ca": 20.5, "La": 42.1, "Y": 39.8}}, "structure": {"cell": {"a": 9.96, "c": 3.717}, "sites": [["Ca", "2a", 0, 0, 0], ["La", "4h", 0.1764, 0.6764, 0.5], ["Y", "4g", 0.3787, 0.8787, 0]], "relaxed_in": "r²SCAN", "starting_structure": "a calculated one from the Alexandria database"}, "ground_state": {"method": "r²SCAN", "program": "our DFT code", "energy_above_hull_meV_per_atom": 96, "magnetic_order": "none"}, "run_times": {"this_property": ["Our DFT code, r²SCAN single point with Bader charges (10 atoms, 252 k-points): 57 s on 4 vCPUs (Intel Xeon)."]}}